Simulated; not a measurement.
{"formula": "ZrNi", "space_group": "Cmcm", "property": "relaxed structure and ground state", "method": {"name": "vdW-DF-cx", "program": "VASP 6.6.1", "in_general": "The crystal is relaxed with density functional theory in VASP, a plane-wave PAW code, using vdW-DF-cx, a nonlocal van der Waals functional, with spin. DFT starts from a learned potential's guess (PET-MAD or PET-OMat) where that lies near the starting structure, and from the starting structure too where the guess goes far. A few collinear magnetic orders are tried wherever a moment survives, and the relaxation keeps the starting symmetry unless such an order lowers it. All this is at 0 K, for perfectly ordered crystals, without zero-point energy, spin–orbit coupling or a Hubbard U. VASP gives the energies, forces and stresses, and our own optimiser moves the atoms and the cell, with the stress corrected for the finite cutoff."}, "values": {"volume_Å3_per_atom": 16.24, "density_g_per_cm3": 7.66, "formation_energy_eV_per_atom": -0.488, "band_gap_eV": 0.0, "magnetic_order": "none"}, "structure": {"cell": {"a": 3.267, "b": 9.887, "c": 4.023}, "sites": [["Zr", "4c", 0, 0.1391, 0.25], ["Ni", "4c", 0, 0.4166, 0.25]], "relaxed_in": "vdW-DF-cx", "starting_structure": "a measured one from the Crystallography Open Database", "before_relaxation": {"space_group": "Cmcm", "cell": {"a": 3.268, "b": 9.937, "c": 4.101}, "sites": [["Zr", "4c", 0, 0.1391, 0.25], ["Ni", "4c", 0, 0.4183, 0.25]]}}, "measured": ["Measured at an unlisted temperature: a = 3.268 Å, b = 9.937 Å and c = 4.101 Å (Kirkpatrick et al., Acta Crystallographica 15, 252, 1962; COD 2310219). The relaxed volume is 2.4% smaller. In the measured cell, the relaxed fractional coordinates put every atom within 0.02 Å of its measured place."], "notes_on_the_results": {"notes": ["Relaxed ZrNi: space group Cmcm, 4 atoms in the primitive cell, 16.24 Å³ per atom, 7.66 g/cm³", "Neighbours: Zr has 7 Ni (4 at 2.65 and 3 at 2.74 Å) and 8 Zr (2 at 3.27, 4 at 3.39 and 2 at 3.41 Å). Ni has 2 Ni at 2.60 Å and 7 Zr (4 at 2.65 and 3 at 2.74 Å).", "Formation energy: −0.488 eV per atom, from hcp Zr (space group P6_3/mmc) and ferromagnetic fcc Ni (space group Fm-3m).", "Magnetism: no moments. No lower state came from starting with parallel or opposed spins.", "Band gap (vdW-DF-cx): none, so it is a metal. The density of states at the Fermi level, averaged over about 0.1 eV, is 0.64 per eV per atom."]}, "run_times": {"this_calculation": ["VASP, vdW-DF-cx single point, 11 runs (light settings): from 29 s (4 atoms, 72 k-points, spin-polarised) to 3.4 min (8 atoms, 192 k-points, spin-polarised) on 16 vCPUs, summing to 15 min.", "The learned potential PET-OMat, finite-difference Hessian to precondition DFT's relaxation, 2 runs (4 atoms): 11 to 13 s each on 4 vCPUs (Intel Xeon).", "VASP, vdW-DF-cx relaxation, 2 runs (4 atoms, 4 steps): 3.0 min (270 k-points) and 6.9 min (1,728 k-points) on 16 vCPUs (AMD EPYC).", "VASP, vdW-DF-cx single point with band energies (4 atoms, 648 k-points, bands at 268 k-points): 91 s on 16 vCPUs (Intel Xeon).", "Together these used 7.1 vCPU-hours."]}}